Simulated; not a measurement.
{"formula": "MgCdTe2", "space_group": "Cm", "property": "point defect", "of": {"defect": "Li on Mg's site", "site": ["Mg", "2a", 0.2507, 0, 0.7508]}, "method": {"name": "r²SCAN+rVV10 supercell at one k-point, searched from several starting structures in PBEsol, corrected for its size, and set against HSE06's band edges", "program": "VASP 6.6.1, with our DFT code for the band edges and the permittivity, and pydefect 0.10.1 for the correction", "known_error": "Twenty-four acceptors' levels were 0.26 eV from measured ones on average, and mostly too deep; formation energies were 0.5 eV off for Schottky and Frenkel pairs, nearly all in halides, and a like calculation of neutral oxygen vacancies was 0.8 eV off."}, "notes": ["Charges from +1 to −1 were calculated, in a supercell of 48 atoms whose images lie 12.1 Å apart. There, at one mean-value k-point, away from Γ, VASP relaxed eleven defect structures with PBEsol, and then, with r²SCAN+rVV10, the best at each charge that the defect held. A relaxation stops, often at its first step in the second functional, once it is predicted to gain under 4 meV more in the first or 8 meV in the second, and that gain is counted. One that runs out of steps may have up to 50 meV left. The size correction (after Kumagai and Oba) uses a static permittivity of 8.6 to 8.7 by axis. Of two sites it is on the one that is lowest at a charge of −1, by 0.00 eV in PBEsol. Its other charges were started only there, and on another site its levels may differ.", "Only the nearest neighbours are listed, so longer bonds may be left out.", "The remaining notes are on the crystal's structure and ground state.", "The gap in r²SCAN+rVV10 is typically 20 to 30% too narrow, by our tests.", "With spin–orbit coupling a gap in r²SCAN+rVV10 is usually too narrow, so it needn't be nearer the real one than the gap without."], "values": {"host_band_gap_eV": 2.39, "stable_charges": [0, -1], "transition_levels": [{"charges": "0/-1", "above_valence_band_eV": 0.1, "below_conduction_band_eV": 2.29, "kind": "shallow acceptor"}], "formation_energy_with_fermi_level_at_valence_band_top_eV": {"+1": 1.36, "0": 1.29, "-1": 1.39}, "formation_energy_with_fermi_level_in_mid_gap_eV": 0.2, "growth_for_these_energies": {"favours_the_defect": "most", "chemical_potentials_from_elements_at_0_K_eV": {"Li": -1.72, "Mg": -1.97}, "in_equilibrium_with": ["solid MgTe from the Materials Project", "solid Li₂Te from the Materials Project", "solid MgTe₂ from the Materials Project"]}}, "structure": {"cell": {"a": 15.197, "b": 4.586, "c": 7.92, "beta": 100.07}, "sites": [["Mg", "2a", 0, 0, 0], ["Mg", "2a", 0.2507, 0, 0.7508], ["Cd", "2a", 0.5011, 0, 0.5003], ["Cd", "2a", 0.7504, 0, 0.2471], ["Te", "2a", 0.065, 0, 0.6922], ["Te", "2a", 0.3123, 0, 0.4398], ["Te", "2a", 0.5613, 0, 0.1826], ["Te", "2a", 0.814, 0, 0.9322]], "relaxed_in": "r²SCAN+rVV10", "starting_structure": "a calculated one from the Alexandria database"}, "ground_state": {"method": "r²SCAN+rVV10", "program": "our DFT code", "energy_above_hull_meV_per_atom": 2, "magnetic_order": "none"}, "notes_on_the_results": {"notes": ["Aligned by the mean electrostatic potential, HSE06's valence-band top lies 0.25 eV below r²SCAN+rVV10's, and its conduction-band bottom 0.10 eV above r²SCAN+rVV10's, whose gap is 2.04 eV with the supercell's settings. These values leave out spin–orbit coupling, which narrows the ground state's gap by 0.25 eV. Unless it is said below, a deep level stays put while those edges move, so its depth changes by that edge's shift.", "The level (0/−1) is shallow: no deeper state of its hole was found by a search that began in PBEsol, and a hydrogen-like model with a calculated band mass of 0.54 free-electron masses binds it by roughly 0.099 eV. No positive state was found to be stable in the gap (though +1 misses by only 0.06 eV).", "At a charge of −1, it has 4 Te at 2.72 Å, where Mg had 4 Te at 2.78 Å.", "At a charge of +1 it or the atoms near it can rearrange, but the best such structure that was found misses being stable by 0.06 eV where it comes nearest: it has 4 Te at 2.61 to 2.79 Å, where Mg had 4 Te at 2.78 Å, and lies 0.6 Å off the site, and 2 Te atoms have moved 0.8 to 0.9 Å off their sites, and two Te have formed a bond of 2.85 Å.", "These energies put the crystal 2 meV per atom above its competing phases of other formulas, which is within the functional's error, so it is taken as level with them, which narrows the chemical potentials' range or fixes them.", "With the Fermi level less than 0.99 eV below the conduction-band bottom its energy is below zero, so it would form until it had pushed the Fermi level back."]}, "run_times": {"this_property": ["Our DFT code, r²SCAN single point, 2 runs (8 atoms): 9 s (36 k-points) and 25 s (128 k-points) on 4 vCPUs.", "Our DFT code, r²SCAN single point with band energies (8 atoms, 36 k-points, bands at 100 k-points): 13 s on 16 vCPUs (AMD EPYC).", "Our DFT code, r²SCAN single point with band energies, 4 runs (8 atoms): from 8 s (36 k-points, bands at 10 k-points) to 24 s (80 k-points, bands at 4 k-points) on 4 vCPUs (AMD EPYC), summing to 51 s.", "Our DFT code, HSE06 single point with band energies (8 atoms, 36 k-points, bands at 1 k-point): 64 s on 16 vCPUs (AMD EPYC).", "Our DFT code, r²SCAN DFPT Γ-point phonons, permittivity and Born charges with their ground state (8 atoms, 72 k-points, further k-points of its own for the field's response): 1.8 min on 16 vCPUs (AMD EPYC).", "pydefect, finite-size charge corrections, 10 runs: 2 s each on 4 vCPUs (AMD EPYC), summing to 20 s.", "Its runs, timed or not, include those on the perfect crystal, and any on an element, but not those behind its hull of competing phases."]}}